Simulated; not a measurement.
{"formula": "SrCa2MnBr8", "space_group": "P2/m", "property": "altermagnetism and spin splitting", "method": {"name": "r²SCAN+U+rVV10 (U = 1.7 eV on Mn)", "program": "dft", "known_error": "Its classing of a given order agreed with a second analysis for all 137 antiferromagnets in our tests, so it is as sure as the calculated order and structure."}, "notes": ["These values belong to the calculated collinear order, which may well not be the real one, and another order would have others.", "In the calculated order, spins are opposed in all of the Mn–Mn pairs at 6.48 Å and in none at 6.84 Å. The real crystal's pattern can be another.", "The remaining notes are on the crystal's structure and ground state.", "In our tests on five chlorides and bromides, the gap in r²SCAN with a U was up to 1.5 eV too narrow.", "r²SCAN+U+rVV10 can choose the wrong magnetic order, or give one to a crystal that really has none."], "caution": "The crystal's structure or ground state is in some doubt; see the notes after the results.", "structure": {"cell": {"a": 6.477, "b": 8.588, "c": 6.841, "beta": 90.38}, "sites": [["Sr", "1a", 0, 0, 0], ["Ca", "2l", 0.5, 0.2606, 0.5], ["Mn", "1b", 0, 0.5, 0], ["Br", "2m", 0.2634, 0, 0.6417], ["Br", "2n", 0.2446, 0.5, 0.6691], ["Br", "4o", 0.2411, 0.276, 0.1537]], "relaxed_in": "r²SCAN+U+rVV10 (U = 1.7 eV on Mn)", "starting_structure": "a calculated one from the Alexandria database"}, "values": {"is_altermagnet": false, "largest_spin_moment_within_a_sphere_μB": 4.57}, "ground_state": {"method": "r²SCAN+U+rVV10", "program": "dft", "energy_above_hull_meV_per_atom": 39, "magnetic_order": "antiferromagnetic", "kind_of_order_is_decided_in_this_method": false}, "notes_on_the_results": {"notes": ["It isn't an altermagnet, since a translation takes one spin's atoms to the other's, which makes the two spins' bands the same at every k-point. None of the orders that were searched is one.", "The remaining notes are on the crystal's structure and ground state.", "The magnetic order is undecided, since the lowest states are too close to rank with confidence.", "The gap depends on the order: in r²SCAN+U+rVV10 and on the same k-points, another state, with a net moment of 5.0 μB per formula unit, has a gap that is 0.19 eV narrower."]}}